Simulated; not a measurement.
{"material": "amorphous Si₈₁B₁₉ oxynitride with 68% N", "nominal_atomic_percent": {"B": 7.85, "N": 39.92, "O": 18.79, "Si": 33.45}, "how_its_cells_were_made": "The learned potential PET-MAD-S 1.6 cooled 6 melts of about 100 atoms (starting temperature 3700 to 4400 K) at 100 to 120 K/ps, with its pressure corrected to DFT's, to 45% of their starting temperature, and then to 300 K in a few ps. VASP, in r²SCAN+rVV10 without spin, then relaxed each glass's atoms and volume at 0 K. Springs kept the hot anions from pairing. So fast a quench leaves more disorder than a real glass has, and the composition may really crystallise or unmix.", "caution": "Some of these results are doubtful; see the notes after them.", "cell": "Number 5 of 6. One cell's values scatter about the glass's.", "atoms_in_the_cell": {"B": 8, "N": 40, "O": 20, "Si": 34}, "structure": {"method": "A learned potential's quench, last relaxed in r²SCAN+rVV10 by our DFT code.", "cubic_cell_side_angstrom": 10.857, "positions_angstrom": {"B": [[8.92, 10.68, 8.67], [5.6, 10.0, 9.19], [8.09, 6.62, 8.21], [6.86, 3.88, 9.77], [5.14, 3.86, 7.84], [8.0, 5.42, 0.61], [2.21, 3.76, 7.09], [5.1, 7.65, 2.66]], "N": [[7.72, 0.38, 1.65], [3.96, 2.75, 3.96], [2.18, 4.84, 3.44], [6.39, 7.8, 3.38], [2.42, 3.3, 8.41], [5.95, 10.62, 10.49], [10.45, 3.52, 8.99], [4.71, 9.49, 4.39], [10.29, 4.77, 3.79], [2.57, 7.67, 0.13], [9.23, 5.34, 10.65], [4.63, 3.47, 1.22], [7.48, 7.57, 8.91], [4.66, 0.78, 2.03], [2.64, 10.66, 3.88], [3.16, 6.99, 8.2], [0.45, 9.21, 8.24], [6.82, 4.77, 0.11], [9.06, 2.17, 3.32], [8.77, 9.88, 9.89], [10.25, 8.44, 5.51], [8.91, 10.06, 7.37], [4.61, 8.96, 9.28], [3.01, 9.42, 6.8], [5.54, 3.88, 9.23], [8.78, 5.61, 7.72], [6.15, 10.53, 7.93], [8.03, 3.27, 9.29], [1.24, 0.98, 1.83], [5.34, 2.74, 6.94], [0.91, 2.3, 4.07], [2.64, 3.14, 5.92], [4.29, 0.77, 6.0], [4.5, 8.74, 1.81], [1.56, 2.49, 10.47], [1.2, 5.54, 9.92], [9.78, 2.03, 0.52], [7.53, 8.52, 0.79], [3.16, 10.36, 0.33], [10.13, 7.8, 10.42]], "O": [[1.1, 9.14, 1.73], [8.03, 6.19, 1.78], [9.11, 8.38, 2.98], [4.49, 4.93, 7.22], [5.22, 7.98, 6.48], [4.12, 1.6, 9.97], [0.64, 3.81, 1.55], [9.38, 1.07, 8.76], [4.44, 6.47, 2.94], [2.14, 7.42, 3.17], [7.29, 9.08, 5.54], [1.78, 5.07, 6.99], [3.33, 6.43, 5.38], [2.25, 0.55, 8.52], [0.51, 10.46, 10.53], [0.54, 6.38, 1.54], [10.67, 10.52, 3.67], [0.69, 10.74, 6.38], [3.92, 5.56, 10.5], [7.07, 0.8, 6.0]], "Si": [[2.32, 3.33, 4.27], [9.11, 4.6, 8.98], [10.67, 6.22, 10.75], [8.8, 1.54, 1.86], [3.52, 10.27, 5.36], [4.1, 8.36, 7.68], [1.7, 10.24, 7.57], [1.56, 10.47, 0.88], [9.4, 2.36, 9.72], [10.41, 9.52, 6.74], [10.58, 9.3, 9.77], [10.01, 9.1, 4.08], [1.16, 3.86, 9.46], [4.13, 10.15, 2.88], [8.36, 8.13, 10.18], [4.54, 2.43, 2.41], [1.15, 0.64, 3.52], [7.4, 10.21, 6.7], [3.2, 5.87, 6.91], [4.56, 0.56, 0.29], [2.73, 6.4, 9.8], [4.15, 2.41, 5.67], [3.87, 8.82, 0.11], [0.62, 4.98, 2.69], [5.92, 8.46, 4.97], [7.45, 10.22, 0.43], [1.71, 7.67, 1.63], [2.65, 1.87, 9.33], [3.07, 6.24, 3.8], [0.59, 2.3, 0.95], [10.24, 3.14, 3.83], [7.76, 7.71, 2.3], [5.73, 1.06, 6.92], [5.09, 4.47, 10.82]]}}, "density": {"method": "The volume that VASP's r²SCAN+rVV10 gave after the learned potential's quench.", "known_error": "It was 4% from the measured density (root mean square) in 45 oxide glasses and dense films.", "g_per_cm3": 2.49}, "thermal_conductivity": {"method": "Calculated by the harmonic theory of Allen and Feldman, in r²SCAN+rVV10 without spin, by our plane-wave PAW DFT code. That relaxed the cell's atoms again at its volume, to 0.003 eV/Å, and found its force constants by perturbation theory, at 500 eV and Γ. They were interpolated to 4×4×4 wavevectors, with the long-ranged forces of the Born charges. A mode's diffusivity sums its couplings to the others by the heat flux, and we gave that sum's delta function a Gaussian's standard deviation of 1.8 meV, which is four spacings of the lower half of the modes. The modes have Bose–Einstein statistics, and the structure is frozen at every temperature. Anharmonicity, the long free paths of sound waves, any electrons' heat and a film's interfaces are left out.", "known_error": "It usually reads low, and it failed its check on films. For about 55 bulk oxide glasses at room temperature, it gave a median 0.8 of the measured value, and 0.65 to 1.1 for eight in ten. About a quarter of those were measured as diffusivities, which we multiplied by our own heat capacities. For 19 oxide and nitride films the median was 0.8 too, but that range was 0.5 to 1.6, and it predicted the changes between one laboratory's films no better than assuming none. In–Zn and In–Ga–Zn oxides read 0.45 to 0.75, and no oxide of Hf or Zr could be checked. Other temperatures are nearly unchecked, and the cold values can be much lower still, as Si₃N₄'s was at 100 K.", "at_300_k_w_per_m_k": 0.976, "along_x_y_and_z_at_300_k_w_per_m_k": [0.857, 1.0, 1.07], "by_temperature_w_per_m_k": {"100 K": 0.381, "150 K": 0.594, "200 K": 0.758, "250 K": 0.882, "300 K": 0.976, "400 K": 1.11, "500 K": 1.19, "600 K": 1.24}}, "dielectric_response": {"method": "Perturbation theory in r²SCAN+rVV10 by our DFT code, on a shifted 2×2×2 mesh, with the ions' part from the harmonic modes at Γ. One soft mode can dominate that part in a cell.", "known_error": "These weren't themselves checked against measurements. In 356 oxide cells both constants were a median 2% above those of a method in VASP, whose static constant erred by about 25% against measured oxides. That one was 1.6 to 1.8 times too high for five of nine films with much La or Zr, and only 0.4 to 0.6 of the four highest measured constants, those of Nb₂O₅, SrTa₂O₆, LaLuO₃ and a bismuth borate.", "electronic_dielectric_constant": 3.2, "static_dielectric_constant": 5.95, "mean_born_charges_e": {"B": 2.09, "N": -2.15, "O": -1.87, "Si": 3.14}}, "notes_on_the_results": {"caution": ["In this cell, as last relaxed in r²SCAN+rVV10 by our DFT code, boron has only two neighbours within 2 Å at 1 of 8 sites. The learned potential's fast quench often leaves such atoms, which a real glass needn't have. In r²SCAN+rVV10, cells with them typically have a harmonic mode at 1,800 to 2,100 cm⁻¹, which cells without them lack."]}, "run_times": ["r²SCAN+rVV10 relaxation, perturbation theory with a field and Allen–Feldman sums in our DFT code (102 atoms): 427 s on 16 vCPUs (AMD EPYC)."]}